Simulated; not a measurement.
{"formula": "SrPtWO6", "space_group": "P312", "property": "spin–orbit splittings at the band edges", "method": {"name": "r²SCAN with spin–orbit coupling", "program": "dft", "known_error": "In our tests on 11 semiconductors with no atom heavier than tellurium, r²SCAN's split-off energies were typically 5% under the measured ones (in Carrier and Wei, arXiv:cond-mat/0403409), while its gaps are usually too narrow, and its spin splittings have had only one test against measurement (Sakano et al., arXiv:1205.3005)."}, "notes": ["The bands, and so the gap, were made self-consistent with spin–orbit coupling, with no atom moved.", "Coordinates of k are in the reciprocal axes of the conventional cell.", "The remaining notes are on the crystal's structure and ground state.", "In our tests on compounds of Rh, Ir, Pd, Pt or Au with oxygen or a halogen, the gap in r²SCAN was typically 30 to 50% narrower than HSE06's, which may itself be too wide.", "With spin–orbit coupling a gap in r²SCAN is usually too narrow, so it needn't be nearer the real one than the gap without."], "values": {"r²SCAN_gap_without_the_coupling_eV": 2.22, "r²SCAN_gap_with_the_coupling_eV": 1.96, "valence_top_at": "near k = (0.67, −0.33, 0.04)", "conduction_bottom_at": "near k = (0.66, −0.33, 0.17)", "valence_spin_splitting_meV": 410, "conduction_spin_splitting_meV": 140}, "structure": {"cell": {"a": 5.254, "c": 5.322}, "sites": [["Sr", "1a", 0, 0, 0], ["Pt", "1d", "1/3", "2/3", 0.5], ["W", "1f", "2/3", "1/3", 0.5], ["O", "6l", 0.3813, 0.0127, 0.2984]], "relaxed_in": "r²SCAN", "starting_structure": "a calculated one from the Alexandria database"}, "ground_state": {"method": "r²SCAN", "program": "dft", "energy_above_hull_meV_per_atom": 115, "magnetic_order": "none"}, "notes_on_the_results": {"notes": ["Without the coupling, neither edge is a threefold level that lies clear of the other bands, so no split-off energy is given.", "Spins at the valence edge: the band's two branches lie 407 meV apart, with their spins along [0 0 1]. The edge is a valley away from the k-points at which time reversal makes them meet, so it has no linear coefficient. Of such points the band comes nearest to the edge at A, 357 meV lower, near which its branches part by 2αk, with α of 0.35 eV Å along [0 0 1] and 0.13 across it.", "Spins at the conduction edge: the band's two branches lie 139 meV apart, with their spins along [0 0 1]. The edge is a valley away from the k-points at which time reversal makes them meet, so it has no linear coefficient. Of such points the band comes nearest to the edge at M, 135 meV higher, near which its branches part by 2αk, with α of 0.36 eV Å roughly along [0 1 0] and next to nothing across it."]}, "run_times": {"this_property": ["r²SCAN+SOC single point with band energies (9 atoms, 81 k-points, with a search for the band edges over many further k-points): 13 s on 16 vCPUs (AMD EPYC)."]}}